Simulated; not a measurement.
{"formula": "CrGe", "space_group": "P2_13", "property": "thermal expansion", "method": {"name": "the quasi-harmonic approximation to first order (Grüneisen's relation), by finite displacements in r²SCAN", "program": "The DFT code for the forces and stresses, with our own scripts for the phonons and their sums", "known_error": "In our test of r²SCAN on 24 metals, mostly elements, the mean coefficient near 300 K was typically 10% from the measured one, and nine in ten were within 27%."}, "notes": ["The phonons are frozen waves at one special wavevector, in a supercell of 32 atoms, with the crystal pulled and pushed by up to 0.8%.", "The modes and the stiffness are kept as at 0 K, so above 300 K a real crystal's coefficient usually rises further than these do.", "The full quasi-harmonic approximation, which lets the crystal soften as it swells, is no surer than the first order. Here the full approximation takes each frequency as a straight line in the strain. In our test on seven cubic crystals, a fifth to a third of its rise over the first-order value came from that simplification.", "The listed modes are at the volume of 0 K, and their Grüneisen parameters are for pressure from all sides. A single mode's is less sure than a group's, above all at a low frequency.", "Left out are defects, melting and other changes of phase, and any anharmonicity beyond the modes' shift with strain.", "The spins are held in their order of 0 K at every temperature, so the change of volume as that order is lost, as in Invar, is left out too, as is their heat capacity.", "In our test of r²SCAN on magnetic metals, the mean coefficient was 1% too high for Fe, 18% too high for Co, 19% too low for Ni (against values from memory), and 2.4 times the measured one for Cr, which is near its Néel point.", "A mean coefficient is over the directions, and at one temperature unless a range is named. The bulk moduli are Reuss's bound. Those at 0 and 300 K are the static lattice's at those temperatures' volumes, so they have only the softening that comes from swelling. The modes are grouped by frequency, and their Grüneisen parameters are weighted by heat capacity. Those, the thermal pressures and any compliances are at the volume of 0 K with zero-point motion, and the mean coefficient is the thermal pressure over three times the modulus there.", "Wavevectors q are in the reciprocal axes of the conventional cell.", "The remaining notes are on the crystal's structure and ground state.", "r²SCAN puts the magnetic metals Cr, Fe and Co too low in energy beside many of their compounds, so one that has been made can seem unstable, most of all where that element is among its competing phases.", "A non-collinear magnetic order, of which none was calculated, may be lower.", "r²SCAN can give a metal moments that are too large, or that the real one lacks, and can choose the wrong order.", "r²SCAN's large moments on Cr made several metals' volumes over 5% too large in our tests."], "caution": "The crystal's structure or ground state is in some doubt; see the notes after the results.", "structure": {"cell": {"a": 4.895}, "sites": [["Cr", "4a", 0.1128, 0.1128, 0.1128], ["Ge", "4a", 0.4039, 0.4039, 0.4039]], "relaxed_in": "r²SCAN", "starting_structure": "a calculated one from the Materials Project"}, "values": {"mean_linear_expansion_at_300_K_1e-6_per_K": 23, "mean_linear_expansion_by_temperature_1e-6_per_K": {"100 K": 15.1, "200 K": 21, "300 K": 23, "400 K": 23, "500 K": 23, "700 K": 24, "1000 K": null, "1300 K": null}, "mean_linear_expansion_from_300_to_1000_K_1e-6_per_K": null, "fully_quasi_harmonic_expansion_at_300_K_1e-6_per_K": 25, "electrons_part_of_expansion_1e-6_per_K": -0.1, "mean_gruneisen_parameter_at_300_K": 1.83, "mean_frequency_by_third_of_the_modes_cm-1": {"lowest": 102, "middle": 169, "highest": 243}, "gruneisen_parameter_by_third_of_the_modes": {"lowest": 1.9, "middle": 1.9, "highest": 1.7}, "part_of_mean_expansion_by_third_of_the_modes_1e-6_per_K": {"lowest": 8.2, "middle": 7.9, "highest": 6.5}, "thermal_pressure_at_300_K_MPa_per_K": 4.9, "zero_point_swelling_percent_of_volume": 0.86, "volume_at_300_K_Å3_per_atom": 15.0, "density_at_300_K_g_per_cm3": 6.9, "static_bulk_modulus_GPa": 75, "bulk_modulus_at_0_K_GPa": 72, "bulk_modulus_at_300_K_GPa": 69, "heat_capacity_at_constant_pressure_at_300_K_J_per_K_mol_atoms": 24.6, "specific_heat_at_300_K_J_per_g_K": 0.395, "electrons_part_of_heat_capacity_J_per_K_mol_atoms": 0.3, "calculated_wavevectors": [{"at": "q = (1/4, 1/4, 1/4)", "modes_as_cm-1_and_gruneisen_parameter": [[74, 1.9], [82, 1.9], [92, 2.0], [106, 2.1], [111, 2.1], [114, 2.0], [116, 2.0], [123, 1.7], [130, 1.9], [140, 1.8], [153, 1.9], [155, 1.9], [187, 2.06], [191, 2.05], [196, 1.91], [202, 1.89], [202, 1.93], [215, 1.93], [225, 1.81], [227, 1.83], [254, 1.48], [271, 1.56], [273, 1.52], [279, 1.49]]}]}, "ground_state": {"method": "r²SCAN", "program": "dft", "energy_above_hull_meV_per_atom": 69, "magnetic_order": "antiferromagnetic"}, "notes_on_the_results": {"notes": ["As a check, a set that samples the zone more coarsely (2 special wavevectors, in supercells of up to 16 atoms) gives a mean coefficient of 22.1 × 10⁻⁶/K and a mean Grüneisen parameter of 1.80, both at 300 K. Both sets were chosen by the learned potential PET-OMat, which gives 13.8 × 10⁻⁶/K for the mean coefficient at 300 K, on a structure that the potential relaxed and DFT didn't.", "By 1000 K its mean length has changed by over 1.7%, beyond which this first-order theory isn't trusted. At face value, and if the crystal stays solid, its mean coefficients in 10⁻⁶/K are 23.6 at 1000 K, 23.6 at 1300 K and an average of 23.4 from 300 to 1000 K, none of which is counted as a result.", "In the coarser set of wavevectors, the Grüneisen parameters of the groups of modes differ by up to 0.07, and their mean frequencies by up to 2%.", "No mode at these wavevectors has a negative Grüneisen parameter.", "In DFT the crystal has no imaginary mode at the wavevectors that were calculated for these numbers, near the volume that zero-point motion gives it. The electrons are smeared by 0.25 eV, which can hide an instability that comes from states near the Fermi level. The crystal is stable throughout the zone in the learned potential PET-OMat, on a structure that the potential relaxed and DFT didn't.", "A separate calculation of its harmonic spectrum, by frozen waves, found no imaginary mode at its own wavevectors.", "The remaining notes are on the crystal's structure and ground state.", "In its magnetic order, a distortion strains the crystal by up to 0.4% and shifts atoms by up to 0.07 Å, which is averaged out in the structure that is given."]}, "run_times": {"this_property": ["The learned potential PET-OMat, relaxation, and quasi-harmonic phonons in supercells (8-atom unit cell): 50 s on 4 vCPUs (Intel Xeon).", "r²SCAN single point, 94 runs (spin-polarised): from 23 s (8 atoms, 686 k-points) to 6.7 min (32 atoms, 75 k-points) on 16 vCPUs, summing to 2.0 h.", "Together these used 31 vCPU-hours."]}}